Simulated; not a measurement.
{"title": "Solution and diffusion of C in amorphous Ti₃₅Si₂₂N₄₃", "host": "amorphous Ti₃₅Si₂₂N₄₃", "guest": "C", "method": "Plane-wave PAW DFT in VASP 6.6.1, as means over periodic cells of 100 to 120 atoms that learned potentials quenched. The learned potential PET-MAD-S 1.6 mapped the guest's sites and hops. r²SCAN chose among them, and relaxed the lowest site and the highest saddle. PBEsol and RPBE are single points on those structures, scaled to their own volumes of the host, and may themselves prefer others. The searches, relaxations and vibrations used 400 eV, the k-point (¼, ¼, ¼), Gaussian smearing of 0.15 eV and, for most elements, cheaper PAW files. The final single points used 500 eV, a shifted 2×2×2 mesh and smearing of 0.1 eV, extrapolated to none, with the files C_GW_new, N_GW_new, Si, Ti_sv. Atoms were moved without spin. r²SCAN's final run was repeated from starting moments for the glass alone, and for another structure if that or a rough test of its own gained over 0.01 eV. The lower counts, and the other methods have no spin. r²SCAN favours moments, so a few μB in a cell needn't mean that the real glass is magnetic. The potential's own forces on the glass alone were subtracted from it, and we added weak springs against the glass's rearrangements, which it puts too low. Sites and tops were ranked by DFT's single points, less the potential's estimate of their further relaxation, and it also chose the steps of DFT's relaxations. The highest saddle was converged on DFT's forces, has a negative curvature along its mode, and was relaxed to both sides. The energies of the other sites and tops are r²SCAN's single points at structures that the potential relaxed, and so are too high, and can lie over the converged saddle. The chain's neighbours and jumps are all the potential's, and its sample of places is spread evenly over the potential's ranking.", "lab_check": "This sort of case hasn't been checked against measurements. For H in metallic glasses, the same calculation mostly gave barriers that were too high, by 30 to 80%, and too low a D.", "known_errors": "Six cells with H, O or F were repeated in r²SCAN in four ways: on a 3×3×3 mesh, at 600 eV with more exact PAW files, relaxed on the final settings, and in a second program (our DFT code). The activation energy of diffusion moved by at most 0.08 eV or 6%, and the solution energy by at most 0.03 eV or 14% for H, and 0.11 eV or 3% for O and F. The search can err by more. A harder map, from another seed, changed neither energy in three cells with H. In six with O or F it left the solution energy alone, and changed the activation energy by −7 to +3%, or once by −13% through a fall of the glass's own. In three with Cl it moved the solution energy by −0.9 to +0.2 eV (up to 70%), and the activation energy by −8 to +39%. Relaxing four more sites in DFT gave a lower total energy in 2 of 12 cells with O or F, by 8 and 24% of the activation energy, perhaps through falls of the glass's own. No other guest had these tests. They came before a further search, with the guest in each host atom's place, which a cell names if it had it. Between the cells of one glass, the activation energy of diffusion has a standard deviation of about 15%. The solution energy's is 0.06 eV for H in alloys and 0.2 eV in nitrides and carbides (of a typical 0.4 eV), 0.2 to 0.3 eV for N, O and F (about 10%), 0.3 to 0.4 eV for B, C and Cl (35 to 50%), and 0.2, 0.45 and 0.7 eV for He, S and Ar (about 20%). Br's is 0.7 eV, as large as its typical value. A smaller difference between two hosts may be chance.", "the_host": {"cells": "3 periodic cells with no surface, chosen from four or five for a low energy and no strong Bragg peak, though so small a cell can be partly ordered or demixed. Learned potentials quenched them from the melt (NEP89, under 1 GPa, at about 90 K/ps; PET-MAD-S 1.6 at about 200 K/ps), with springs to keep hot anions from pairing. The learned PET-MAD-S 1.6 annealed each briefly and kept whichever of 470 or more local disturbances, swaps of unlike atoms among them, lowered it, and r²SCAN relaxed it to about zero stress, in our DFT code, which also gave its density and modulus. Such a glass can still settle further, and a deposited film can be more porous, less pure or crystalline.", "atoms_in_a_cell": {"N": 50, "Si": 26, "Ti": 40}, "density_g_cm3": 4.0, "rough_bulk_modulus_GPa": 170.0, "N_within_2.2_Å_of_a_Si_by_cell": [2.0, 2.1, 1.8]}, "definitions": "The guest is one added, neutral atom in a cell of fixed size. No atom is taken out, so a slow reaction with the film could end lower. Its solution energy is that of the lowest site found, over the glass and one atom's share of diamond, in the same method. The activation energy of permeation is that of the highest saddle on the lowest chain of hops found that repeats without end, in whichever direction is easiest, from the same zero, and can be negative. That of diffusion is the difference of the two. Both are for a dilute guest that has found the lowest site, with no pores, surfaces or other guests, and none of the three includes vibrations. A chain restores the glass once in each period, so any easier way that leaves it changed, as by trading places with its atoms, is missed. Sites at which the potential shows that the glass has had a fall of its own aren't used. Where DFT still finds that the glass's moves at the site or the saddle lower it without the guest, that energy counts from the lower glass. The guest's own damage can hide such a fall, and none is taken out of the total energies of the chain and the other places. Vibrations are the guest's own, harmonic, with the host held, and at the saddle the two highest count. All three can be real there, since the unstable mode also moves the host. A zero-point term is to be added to its energy. D can be off by several orders of magnitude, and by most when cold. It's the chain's mean squared jump times the quantum harmonic rate from the lowest site over the highest saddle, with no tunnelling, no other sites filled and no other saddles. Its mean over the cells is geometric. A partial volume comes from the rise in pressure and the host's rough bulk modulus, and so does the estimated change at a relaxed volume, which isn't included in any value. Neighbours are at most 15% farther than the nearest atom, or 28% once each distance is divided by the sum of the two covalent radii. atoms_near gives the x, y and z from the guest, in Å, of the atoms within 3.4 Å. Charges are Bader's.", "means_over_the_cells": {"solution_energy_eV": {"r²SCAN": -0.38, "PBEsol": -0.12, "RPBE": -0.21}, "activation_energy_of_permeation_eV": {"r²SCAN": 2.33, "PBEsol": 2.42, "RPBE": 2.26}, "activation_energy_of_diffusion_eV": {"r²SCAN": 2.71, "PBEsol": 2.54, "RPBE": 2.47}, "zero-point_terms_eV": {"r²SCAN": {"activation_energy_of_diffusion": -0.03}}, "log10_of_D_in_m²_per_s": {"25 °C": {"r²SCAN": -52.2, "PBEsol": -49.2, "RPBE": -48.0, "spread": 4.1}, "100 °C": {"r²SCAN": -43.0, "PBEsol": -40.7, "RPBE": -39.7, "spread": 3.3}, "400 °C": {"r²SCAN": -26.7, "PBEsol": -25.4, "RPBE": -24.9, "spread": 1.8}}}, "methods_agree_on_the_sign_of": {"solution_energy": true, "activation_energy_of_permeation": true}, "methods'_spread_as_a_%_of_the_activation_energy_of_diffusion": 9, "by_cell": {"cell 1": {"search": "On the potential, 220 starts, 100 shakes of the lower sites and 370 rough paths gave sites at 147 places over 1 Å apart, and 39 saddles. No saddles were found to join 5 of the paths that were refined, which count by their highest points. In its further search for the lowest site, 1384 starts had the guest in a host atom's place, and that atom in a hole beside it.", "solution_energy_eV": {"r²SCAN": -0.15, "PBEsol": -0.18, "RPBE": -0.01}, "activation_energy_of_permeation_eV": {"r²SCAN": 2.97, "PBEsol": 3.11, "RPBE": 2.76}, "activation_energy_of_diffusion_eV": {"r²SCAN": 3.13, "PBEsol": 3.29, "RPBE": 2.77}, "r²SCAN": {"lowest_site": {"neighbours_Å": "Si 1.85, Si 1.85, Si 1.86, Si 1.88", "charge_e": -2.75, "cell's_moment_μB": {"with_the_guest": 0.0, "glass_alone": 2.04}, "wavenumbers_per_cm": "673, 710, 839", "partial_volume_Å³": 5.2, "estimated_change_at_a_relaxed_volume_eV": -0.02, "host's_largest_move_Å": "N 3.21", "without_the_guest": "the glass relaxes to another state, at +1.01 eV on the searches' settings", "atoms_near": "Si -0.79 1.25 1.11; Si -0.70 -0.55 -1.62; Si 1.71 0.72 -0.14; Si 0.40 -1.63 0.84; N -0.89 2.55 0.00; N 0.35 1.50 2.39; N 2.56 -0.23 -1.31; N 0.29 -1.91 -2.20; N -2.41 -0.90 -1.50; N -0.23 0.38 -3.02; N 1.85 2.43 -0.51; N 2.79 0.64 1.31; Ti 2.12 -2.26 -1.19"}, "highest_saddle": {"neighbours_Å": "Si 1.77, Ti 1.94, Ti 1.98", "charge_e": -1.86, "cell's_moment_μB": {"with_the_guest": 0.0, "glass_alone": 2.04}, "wavenumbers_per_cm": "94i, 523, 905", "partial_volume_Å³": 13.1, "estimated_change_at_a_relaxed_volume_eV": -0.08, "host's_largest_move_Å": "Si 0.88", "without_the_guest": "the glass relaxes back", "atoms_near": "Si -0.25 1.64 -0.60; Ti -1.33 -1.38 -0.31; Ti 0.66 -0.75 1.71; Si -1.89 0.53 1.58; N 0.75 1.75 -1.98; N -0.16 -2.71 0.47; Ti 1.62 -2.61 -0.63; N 2.50 -0.07 1.95; Ti -2.76 1.40 -1.12; Si 0.14 1.39 3.03; Si 0.00 0.91 -3.25"}, "total_energies_over_the_lowest_site's_on_the_searches'_settings_eV": {"an_even_sample_of_the_places": [["2 Si, 3 Ti", 1.06], ["3 Si, 2 Ti", 1.56], ["1 N, 3 Ti", 2.09], ["3 Si, 3 Ti", 2.42], ["2 N, 2 Ti", 2.66], ["1 N, 2 Ti", 2.91], ["1 N, 4 Ti", 3.21], ["1 N, 2 Si, 1 Ti", 3.56], ["1 N, 1 Si, 3 Ti", 3.77], ["2 N, 3 Ti", 4.47]], "one_period_of_the_chain": [{"from": "1 Si, 4 Ti", "site_eV": 1.07, "jump_Å": 2.5, "through": "1 Si, 2 Ti", "converged_saddle_eV": 3.1}, {"from": "2 Si, 3 Ti", "site_eV": 1.48, "jump_Å": 0.1, "saddle": "none on the potential"}, {"from": "2 Si, 3 Ti", "site_eV": 1.41, "jump_Å": 1.1, "through": "2 Si, 2 Ti", "top_eV": 1.6}, {"from": "3 Si, 2 Ti", "site_eV": 0.72, "jump_Å": 1.0, "through": "3 Si, 2 Ti", "top_eV": 1.53}, {"from": "2 Si, 3 Ti", "site_eV": 1.06, "jump_Å": 1.9, "through": "3 Si, 2 Ti", "rough_path's_top_eV": 1.61}, {"from": "3 Si, 3 Ti", "site_eV": 1.14, "jump_Å": 0.3, "through": "3 Si, 2 Ti", "top_eV": 1.97}, {"from": "3 Si, 2 Ti", "site_eV": 1.33, "jump_Å": 2.1, "through": "2 Si, 2 Ti", "top_eV": 2.04}, {"from": "2 Si, 4 Ti", "site_eV": 1.81, "jump_Å": 0.8, "through": "2 Si, 4 Ti", "top_eV": 1.93}, {"from": "3 Si, 3 Ti", "site_eV": 1.68, "jump_Å": 2.3, "through": "3 Si, 3 Ti", "top_eV": 2.29}, {"from": "2 Si, 4 Ti", "site_eV": 1.29, "jump_Å": 1.2, "through": "3 Si, 2 Ti", "top_eV": 2.49}, {"from": "3 Si, 3 Ti", "site_eV": 2.42, "jump_Å": 1.2, "through": "2 Si, 2 Ti", "top_eV": 2.58}, {"from": "2 Si, 3 Ti", "site_eV": 1.66, "jump_Å": 1.4, "through": "1 Si, 3 Ti", "top_eV": 2.23}, {"from": "2 Si, 3 Ti", "site_eV": 1.87, "jump_Å": 0.6, "saddle": "none on the potential"}, {"from": "3 Si, 2 Ti", "site_eV": 1.71, "jump_Å": 0.3, "through": "3 Si, 2 Ti", "top_eV": 1.71}, {"from": "3 Si, 3 Ti", "site_eV": 1.68, "jump_Å": 2.0, "through": "2 Si, 5 Ti", "top_eV": 2.49}, {"from": "2 Si, 3 Ti", "site_eV": 1.77, "jump_Å": 1.6, "through": "2 Si, 3 Ti", "top_eV": 2.13}, {"from": "2 Si, 4 Ti", "site_eV": 0.88, "jump_Å": 2.2, "through": "1 N, 4 Ti", "top_eV": 3.02}, {"from": "1 N, 4 Ti", "site_eV": 2.31, "jump_Å": 0.6, "through": "1 N, 4 Ti", "top_eV": 2.95}, {"from": "1 N, 4 Ti", "site_eV": 2.99, "jump_Å": 1.3, "through": "1 N, 3 Ti", "top_eV": 3.03}, {"from": "1 N, 4 Ti", "site_eV": 2.81, "jump_Å": 1.8, "through": "1 N, 4 Ti", "rough_path's_top_eV": 3.09}, {"from": "1 N, 4 Ti", "site_eV": 1.55, "jump_Å": 1.0, "through": "1 N, 1 Si, 4 Ti", "top_eV": 2.33}]}}}, "cell 2": {"search": "On the potential, 220 starts, 100 shakes of the lower sites and 371 rough paths gave sites at 152 places over 1 Å apart, and 41 saddles. No saddles were found to join 6 of the paths that were refined, which count by their highest points. In its further search for the lowest site, 1380 starts had the guest in a host atom's place, and that atom in a hole beside it.", "solution_energy_eV": {"r²SCAN": -0.02, "PBEsol": 0.37, "RPBE": 0.11}, "activation_energy_of_permeation_eV": {"r²SCAN": 2.12, "PBEsol": 2.12, "RPBE": 2.14}, "activation_energy_of_diffusion_eV": {"r²SCAN": 2.14, "PBEsol": 1.75, "RPBE": 2.03}, "r²SCAN": {"lowest_site": {"neighbours_Å": "Si 1.88, Ti 2.04, Ti 2.05, Ti 2.22, Ti 2.22", "charge_e": -2.03, "cell's_moment_μB": {"with_the_guest": 0.81, "glass_alone": 1.87}, "wavenumbers_per_cm": "327, 528, 712", "partial_volume_Å³": 10.0, "estimated_change_at_a_relaxed_volume_eV": -0.05, "host's_largest_move_Å": "N 4.28", "without_the_guest": "the glass relaxes to another state, at +0.11 eV on the searches' settings", "atoms_near": "Si -0.99 1.41 -0.74; Ti 1.62 -0.99 0.75; Ti -1.31 0.04 1.58; Ti -1.59 -1.28 -0.87; Ti 1.51 0.77 -1.44; Si 0.02 -2.88 0.24; N 1.58 0.23 2.47; N -2.96 -0.48 0.50; N 2.76 -1.07 -1.06; N -0.96 -1.43 -2.75; N -0.89 1.62 2.80; Ti -0.43 3.10 1.30"}, "highest_saddle": {"neighbours_Å": "Si 1.87, Ti 1.97, Ti 1.98", "charge_e": -1.99, "cell's_moment_μB": {"with_the_guest": 2.51, "glass_alone": 1.87}, "wavenumbers_per_cm": "169i, 586, 786", "partial_volume_Å³": 4.9, "estimated_change_at_a_relaxed_volume_eV": -0.01, "host's_largest_move_Å": "N 1.33", "without_the_guest": "the glass relaxes back", "atoms_near": "Si 0.72 1.62 0.58; Ti -0.31 0.13 -1.94; Ti -0.38 -0.62 1.84; Si 2.02 -0.50 0.55; Ti -2.44 1.00 -0.30; N -2.14 -0.50 -1.76; N 1.66 1.00 -2.20; N 0.11 -2.54 1.76; N -1.01 2.02 -2.20; Ti 2.25 -0.93 -2.08; N 0.28 -1.53 -2.82; Si -1.25 2.73 1.32"}, "total_energies_over_the_lowest_site's_on_the_searches'_settings_eV": {"an_even_sample_of_the_places": [["2 Si, 4 Ti", 1.2], ["1 N, 4 Ti", 1.19], ["1 N, 2 Si, 1 Ti", 1.48], ["3 Si, 2 Ti", 2.04], ["1 N, 1 Si, 3 Ti", 1.83], ["1 N, 1 Si, 3 Ti", 1.92], ["2 N, 3 Ti", 2.7], ["1 N, 3 Ti", 2.66], ["1 N, 1 Si, 3 Ti", 3.14], ["1 N, 1 Si, 1 Ti", 4.13]], "one_period_of_the_chain": [{"from": "2 Si, 3 Ti", "site_eV": 1.22, "jump_Å": 2.9, "through": "2 Si, 2 Ti", "converged_saddle_eV": 2.13}, {"from": "1 Si, 4 Ti", "site_eV": 1.35, "jump_Å": 0.1, "saddle": "none on the potential"}, {"from": "1 Si, 4 Ti", "site_eV": 1.34, "jump_Å": 0.1, "through": "1 Si, 4 Ti", "top_eV": 1.26}, {"from": "1 Si, 4 Ti", "site_eV": 1.23, "jump_Å": 2.4, "through": "2 Si, 2 Ti", "top_eV": 2.07}, {"from": "2 Si, 3 Ti", "site_eV": 0.92, "jump_Å": 0.2, "through": "2 Si, 3 Ti", "top_eV": 0.9}, {"from": "2 Si, 3 Ti", "site_eV": 0.95, "jump_Å": 2.3, "through": "2 Si, 2 Ti", "top_eV": 2.2}, {"from": "2 Si, 3 Ti", "site_eV": 1.52, "jump_Å": 0.5, "saddle": "none on the potential"}, {"from": "3 Si, 2 Ti", "site_eV": 1.55, "jump_Å": 1.0, "through": "2 Si, 2 Ti", "top_eV": 1.56}, {"from": "2 Si, 3 Ti", "site_eV": 1.32, "jump_Å": 1.4, "through": "1 Si, 3 Ti", "top_eV": 1.67}, {"from": "1 Si, 4 Ti", "site_eV": 1.35, "jump_Å": 0.1, "through": "1 Si, 4 Ti", "top_eV": 1.48}, {"from": "1 Si, 4 Ti", "site_eV": 1.5, "jump_Å": 1.9, "through": "1 Si, 4 Ti", "rough_path's_top_eV": 1.74}, {"from": "2 Si, 3 Ti", "site_eV": 1.36, "jump_Å": 1.8, "through": "2 Si, 2 Ti", "top_eV": 2.2}, {"from": "3 Si, 3 Ti", "site_eV": 1.69, "jump_Å": 2.5, "through": "4 Si, 2 Ti", "converged_saddle_eV": 2.11}, {"from": "3 Si, 3 Ti", "site_eV": 0.97, "jump_Å": 1.5, "through": "2 Si, 3 Ti", "converged_saddle_eV": 1.16}, {"from": "2 Si, 3 Ti", "site_eV": 1.57, "jump_Å": 1.7, "through": "2 Si, 3 Ti", "top_eV": 2.25}, {"from": "3 Si, 3 Ti", "site_eV": 1.2, "jump_Å": 1.3, "through": "1 Si, 3 Ti", "top_eV": 1.87}, {"from": "2 Si, 3 Ti", "site_eV": 1.65, "jump_Å": 0.9, "through": "2 Si, 2 Ti", "top_eV": 1.66}]}}}, "cell 3": {"search": "On the potential, 220 starts, 100 shakes of the lower sites and 531 rough paths gave sites at 154 places over 1 Å apart, and 49 saddles. No saddles were found to join 20 of the paths that were refined, which count by their highest points. Of its 239 minima, 2 weren't used, as the glass there had made a move that, on the potential, also lowers it without the guest. In its further search for the lowest site, 1349 starts had the guest in a host atom's place, and that atom in a hole beside it.", "solution_energy_eV": {"r²SCAN": -0.96, "PBEsol": -0.55, "RPBE": -0.72}, "activation_energy_of_permeation_eV": {"r²SCAN": 1.91, "PBEsol": 2.02, "RPBE": 1.87}, "activation_energy_of_diffusion_eV": {"r²SCAN": 2.86, "PBEsol": 2.57, "RPBE": 2.59}, "r²SCAN": {"lowest_site": {"neighbours_Å": "Ti 2.04, Ti 2.11, Ti 2.11, Ti 2.12, Ti 2.15, Ti 2.18", "charge_e": -2.08, "cell's_moment_μB": {"with_the_guest": 0.0, "glass_alone": 0.0}, "wavenumbers_per_cm": "558, 626, 666", "partial_volume_Å³": 7.1, "estimated_change_at_a_relaxed_volume_eV": -0.01, "host's_largest_move_Å": "N 2.98", "without_the_guest": "the glass relaxes to another state, at +1.37 eV on the searches' settings", "atoms_near": "Ti 0.06 1.87 0.83; Ti -0.61 0.71 -1.88; Ti 1.96 0.35 -0.71; Ti 0.24 -1.97 -0.74; Ti 0.58 -0.82 1.90; Ti -2.12 -0.21 0.43; N -0.65 2.63 -1.09; N 0.36 1.01 2.74; N 1.93 2.34 0.04; N -0.39 -1.49 -2.62; N 1.33 1.00 -2.61; N -2.63 0.49 -1.56; N 2.18 -1.62 -1.58; Si -1.31 -2.58 1.39"}, "highest_saddle": {"neighbours_Å": "Si 1.79, Ti 1.94, Si 1.94", "charge_e": -2.05, "cell's_moment_μB": {"with_the_guest": 0.0, "glass_alone": 0.0}, "wavenumbers_per_cm": "79i, 492, 905", "partial_volume_Å³": 8.7, "estimated_change_at_a_relaxed_volume_eV": -0.02, "host's_largest_move_Å": "Si 0.93", "without_the_guest": "the glass relaxes to another state, at -0.01 eV on the searches' settings", "atoms_near": "Si -0.36 0.53 1.67; Ti -0.14 -0.70 -1.80; Si 1.92 0.02 0.28; Si 0.81 1.69 -1.56; Si 0.78 -1.41 2.38; Ti -1.76 -1.99 1.18; N -1.92 -0.03 2.19; Si -0.46 -3.14 -0.88; N -1.74 -0.26 -2.80; Si -1.74 1.60 -2.39"}, "total_energies_over_the_lowest_site's_on_the_searches'_settings_eV": {"an_even_sample_of_the_places": [["1 Si, 4 Ti", 1.64], ["3 Si, 3 Ti", 2.4], ["3 Si, 2 Ti", 2.61], ["1 N, 1 Si, 3 Ti", 2.87], ["1 N, 5 Ti", 2.77], ["1 N, 2 Ti", 3.5], ["2 N, 4 Ti", 3.57], ["1 N, 1 Si, 2 Ti", 4.1], ["2 N, 1 Si, 2 Ti", 4.6], ["1 N, 4 Ti", 6.46]], "one_period_of_the_chain": [{"from": "3 Si, 2 Ti", "site_eV": 2.3, "jump_Å": 3.0, "through": "2 Si, 2 Ti", "converged_saddle_eV": 2.84}, {"from": "3 Si, 3 Ti", "site_eV": 2.11, "jump_Å": 0.7, "through": "2 Si, 3 Ti", "top_eV": 2.24}, {"from": "2 Si, 3 Ti", "site_eV": 1.8, "jump_Å": 2.5, "through": "1 Si, 3 Ti", "top_eV": 2.8}, {"from": "2 Si, 4 Ti", "site_eV": 1.64, "jump_Å": 2.2, "through": "2 Si, 3 Ti", "converged_saddle_eV": 2.69}, {"from": "1 Si, 4 Ti", "site_eV": 2.44, "jump_Å": 1.5, "through": "1 Si, 4 Ti", "top_eV": 2.53}, {"from": "2 Si, 4 Ti", "site_eV": 1.9, "jump_Å": 3.2, "through": "5 Ti", "rough_path's_top_eV": 2.6}, {"from": "1 Si, 4 Ti", "site_eV": 1.73, "jump_Å": 0.2, "through": "1 Si, 4 Ti", "rough_path's_top_eV": 1.72}, {"from": "1 Si, 4 Ti", "site_eV": 1.37, "jump_Å": 0.1, "through": "1 Si, 4 Ti", "top_eV": 1.23}, {"from": "1 Si, 4 Ti", "site_eV": 1.05, "jump_Å": 0.0, "through": "1 Si, 4 Ti", "top_eV": 1.07}, {"from": "1 Si, 4 Ti", "site_eV": 1.03, "jump_Å": 2.1, "through": "2 Si, 3 Ti", "top_eV": 2.42}, {"from": "3 Si, 3 Ti", "site_eV": 2.4, "jump_Å": 1.0, "through": "3 Si, 3 Ti", "top_eV": 2.63}, {"from": "4 Si, 1 Ti", "site_eV": 1.11, "jump_Å": 0.1, "through": "4 Si, 1 Ti", "top_eV": 1.71}, {"from": "4 Si, 1 Ti", "site_eV": 1.35, "jump_Å": 0.1, "through": "4 Si, 1 Ti", "rough_path's_top_eV": 1.64}, {"from": "4 Si, 1 Ti", "site_eV": 0.92, "jump_Å": 0.7, "through": "4 Si, 1 Ti", "top_eV": 0.9}, {"from": "3 Si, 3 Ti", "site_eV": 0.62, "jump_Å": 0.1, "through": "3 Si, 3 Ti", "top_eV": 0.95}, {"from": "3 Si, 2 Ti", "site_eV": 0.85, "jump_Å": 2.5, "through": "1 Si, 3 Ti", "top_eV": 2.85}, {"from": "2 Si, 3 Ti", "site_eV": 1.96, "jump_Å": 1.3, "through": "2 Si, 3 Ti", "top_eV": 1.78}, {"from": "2 Si, 3 Ti", "site_eV": 1.44, "jump_Å": 1.6, "through": "1 Si, 2 Ti", "rough_path's_top_eV": 2.73}, {"from": "2 Si, 2 Ti", "site_eV": 2.12, "jump_Å": 2.4, "through": "2 Si, 4 Ti", "rough_path's_top_eV": 2.72}, {"from": "2 Si, 3 Ti", "site_eV": 2.09, "jump_Å": 0.1, "through": "2 Si, 3 Ti", "top_eV": 2.05}, {"from": "2 Si, 3 Ti", "site_eV": 1.98, "jump_Å": 0.1, "through": "2 Si, 3 Ti", "top_eV": 2.35}, {"from": "2 Si, 2 Ti", "site_eV": 1.99, "jump_Å": 1.4, "through": "2 Si, 2 Ti", "top_eV": 2.65}]}}}}, "doubts": ["Some of these results are doubtful; see the notes after them."], "notes_on_the_results": {"doubts": ["In cell 1, at the lowest site one of the host's N atoms has moved 3.2 Å, to another place. The search can miss lower sites of that sort, and the way to this one wasn't calculated.", "In cell 2, the guest at another site set off a fall of the glass's own, of 0.42 eV in r²SCAN on the searches' settings, so this cell isn't fully settled. Counted from that lower glass, the site was less deep. That glass's own saddles weren't calculated, so the activation energies are unsure by about as much as the fall.", "In cell 2, at the lowest site one of the host's N atoms has moved 4.3 Å, to another place. The search can miss lower sites of that sort, and the way to this one wasn't calculated.", "In cell 3, at the lowest site one of the host's N atoms has moved 3.0 Å, to another place. The search can miss lower sites of that sort, and the way to this one wasn't calculated."]}, "run_times": ["r²SCAN relaxation of the glass alone, in VASP, 3 runs (116 atoms): 669 to 1,014 s each on 16 vCPUs (AMD EPYC, Intel Xeon).", "a map of the guest's sites and hops on the learned potential PET-MAD-S 1.6, 3 runs (117 atoms): 4,289 to 6,997 s each on 32 vCPUs (AMD EPYC).", "r²SCAN single points, relaxations and vibrations at the guest's sites, in VASP, 7 runs (117 atoms): 778 to 3,576 s each on 32 vCPUs (AMD EPYC, Intel Xeon).", "final r²SCAN single point without spin, in VASP, 12 runs (116 to 117 atoms): 695 to 2,714 s each on 32 vCPUs (AMD EPYC, Intel Xeon).", "final r²SCAN single point with spin, in VASP, 10 runs (116 to 117 atoms): 2,124 to 4,265 s each on 32 vCPUs (AMD EPYC, Intel Xeon).", "r²SCAN single points with and without spin, in VASP, 9 runs (117 atoms): 591 to 1,214 s each on 16 vCPUs (AMD EPYC, Intel Xeon).", "final PBEsol single point without spin, in VASP, 12 runs (116 to 117 atoms): 246 to 579 s each on 32 vCPUs (AMD EPYC, Intel Xeon).", "final RPBE single point without spin, in VASP, 12 runs (116 to 117 atoms): 384 to 698 s each on 32 vCPUs (AMD EPYC, Intel Xeon).", "r²SCAN relaxation of the glass with its guest taken out, in VASP, 19 runs (116 atoms): 691 to 2,220 s each on 16 vCPUs (AMD EPYC, Intel Xeon).", "r²SCAN single points, saddles and vibrations along the guest's chains of hops, in VASP, 3 runs (117 atoms): 5,433 to 20,536 s each on 32 vCPUs (AMD EPYC).", "the guest in the host's atoms' places, on the learned potential PET-MAD-S 1.6, 3 runs (117 atoms): 1,791 to 2,930 s each on 32 vCPUs (AMD EPYC, Intel Xeon).", "r²SCAN single points of the guest's gas or crystal, in VASP (2 atoms): 66 s on 16 vCPUs (AMD EPYC).", "PBEsol single points of the guest's gas or crystal, in VASP (2 atoms): 42 s on 16 vCPUs (AMD EPYC).", "RPBE single points of the guest's gas or crystal, in VASP (2 atoms): 51 s on 16 vCPUs (AMD EPYC)."]}